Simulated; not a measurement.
{"formula": "YCu3S3", "space_group": "R-3", "property": "band gap", "method": {"name": "HSE06, without phonons or spin–orbit coupling, but for the values that name the coupling", "program": "dft", "known_error": "In our tests on 80 compounds of Cu or Ag, HSE06 missed the measured gap by 0.35 eV on average, and was usually too narrow."}, "notes": ["Coordinates of k are in the reciprocal axes of the conventional cell."], "values": {"band_gap_eV": 2.21, "gap_type": "indirect", "valence_top_at": "Γ", "conduction_bottom_at": "zone-boundary point k = (0.5, 0, 0.5)", "least_direct_gap_eV": 2.52, "least_direct_gap_at": "Γ", "band_gap_with_spin_orbit_eV": 2.2}, "measured": ["Measured on Cu3YS3 (trigonal, P-3): band gap 1.78 eV (conductivity)."], "structure": {"cell": {"a": 6.658, "c": 19.115}, "sites": [["Y", "6c", 0, 0, 0.1665], ["Cu", "18f", 0.0001, 0.3389, 0.6237], ["S", "18f", -0.0002, 0.334, 0.0824]], "relaxed_in": "r²SCAN", "starting_structure": "a calculated one from the Materials Project"}, "ground_state": {"method": "r²SCAN", "program": "dft", "energy_above_hull_meV_per_atom": 0, "band_gap_eV": 1.51, "magnetic_order": "none"}, "notes_on_the_results": {"notes": ["The gap with spin–orbit coupling is HSE06's, less the 0.01 eV that the coupling takes from the gap in r²SCAN on this structure.", "The remaining notes are on the crystal's structure and ground state.", "An estimate puts this formula's other structure higher. It rests on a stored DFT result in the DFT code's r²SCAN+rVV10, shifted by a fit to the scale of the DFT code's r²SCAN. Only the shift depends on a structure that a learned potential relaxed."]}, "run_times": {"this_property": ["HSE06 single point with band energies (14 atoms, 50 k-points, bands at 4 k-points): 63 s on 16 vCPUs (Intel Xeon).", "r²SCAN+SOC single point with band energies (14 atoms, 50 k-points, with a search for the band edges over many further k-points): 12 s on 16 vCPUs (AMD EPYC).", "Together these used 20 vCPU-minutes.", "Of these, the runs added for a study of the band edges with spin–orbit coupling (methods run: r²SCAN+SOC) used 3.2 vCPU-minutes.", "A calculation may also rest on runs that weren't added for it."]}}